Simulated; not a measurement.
{"formula": "SrAu2SnS4", "space_group": "I222", "property": "band gap", "method": {"name": "HSE06, without phonons or spin–orbit coupling, but for the values that name the coupling", "program": "dft", "known_error": "In our tests on 150 semiconductors to which it gave 1 to 4 eV, HSE06 missed the measured gap by 0.3 eV on average, and was up to about 1 eV too narrow in ionic ones."}, "notes": ["The change that spin–orbit coupling makes to the gap is from HSE06 made self-consistent with it.", "In our tests on 16 gaps under 4 eV, HSE06 with the coupling was 0.2 eV narrower than measured on average, and it can be 1 eV narrower in an ionic crystal.", "Coordinates of k are in the reciprocal axes of the conventional cell."], "structure": {"cell": {"a": 6.514, "b": 7.61, "c": 8.038}, "sites": [["Sr", "2a", 0, 0, 0], ["Au", "4h", 0.5, 0.3048, 0], ["Sn", "2d", 0, 0.5, 0], ["S", "8k", 0.212, 0.3086, 0.83]], "relaxed_in": "r²SCAN+rVV10", "starting_structure": "a calculated one, made by putting other elements into a structure from the Materials Project or the Crystallography Open Database and relaxing it with the learned potential PET-OMat"}, "values": {"band_gap_eV": 1.55, "gap_type": "indirect", "valence_top_at": "zone-boundary point k = (0, 0, 1)", "conduction_bottom_at": "Γ", "least_direct_gap_eV": 2.04, "least_direct_gap_at": "zone-boundary point k = (0, 0, 1)", "band_gap_with_spin_orbit_eV": 1.49, "least_direct_gap_with_spin_orbit_eV": 1.99}, "ground_state": {"method": "r²SCAN+rVV10", "program": "dft", "energy_above_hull_meV_per_atom": 57, "band_gap_eV": 1.05, "band_gap_with_spin_orbit_eV": 0.99, "magnetic_order": "none"}, "run_times": {"this_property": ["HSE06 single point (8 atoms, 96 k-points): 13 s on 16 vCPUs (AMD EPYC).", "HSE06 single point with band energies (8 atoms, 3×3×3 k-mesh, bands at 1 k-point): 16 s on 16 vCPUs (Intel Xeon).", "HSE06+SOC single point with band energies (8 atoms, 3×3×3 k-mesh, bands at 1 k-point): 94 s on 16 vCPUs (Intel Xeon).", "Together these used 33 vCPU-minutes."]}}